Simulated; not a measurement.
{"formula": "CaHfS3", "space_group": "Pnma", "property": "spin–orbit splittings at the band edges", "method": {"name": "r²SCAN with spin–orbit coupling", "program": "dft", "known_error": "In our tests on 11 semiconductors with no atom heavier than tellurium, r²SCAN's split-off energies were typically 5% under the measured ones (in Carrier and Wei, arXiv:cond-mat/0403409), while its gaps are usually too narrow, and its spin splittings have had only one test against measurement (Sakano et al., arXiv:1205.3005)."}, "notes": ["The bands, and so the gap, were made self-consistent with spin–orbit coupling, with no atom moved.", "The crystal has an inversion, which with time reversal keeps every level twofold, so no band's spins are split.", "The remaining notes are on the crystal's structure and ground state.", "The gap in r²SCAN is typically 20 to 30% too narrow, by our tests."], "caution": "Some of these results are doubtful; see the notes after them.", "structure": {"cell": {"a": 6.999, "b": 9.562, "c": 6.533}, "sites": [["Ca", "4c", 0.0908, 0.25, 0.4681], ["Hf", "4a", 0, 0, 0], ["S", "4c", 0.4672, 0.25, 0.622], ["S", "8d", 0.1911, 0.5616, 0.6841]], "relaxed_in": "r²SCAN", "starting_structure": "a calculated one from the Materials Project"}, "values": {"r²SCAN_gap_without_the_coupling_eV": 1.83, "r²SCAN_gap_with_the_coupling_eV": 1.77, "valence_top_at": "Γ", "conduction_bottom_at": "Γ", "valence_spin_splitting_meV": 0, "valence_spin_splitting_coefficient_α_eV_Å": 0, "conduction_spin_splitting_meV": 0, "conduction_spin_splitting_coefficient_α_eV_Å": 0}, "ground_state": {"method": "r²SCAN", "program": "dft", "energy_above_hull_meV_per_atom": 30, "magnetic_order": "none"}, "notes_on_the_results": {"notes": ["Without the coupling, the valence edge at Γ has three levels within 142 meV. With it, the second pair of levels there lies 106 meV lower than the first, and the third 231 meV lower. The closest fit to one threefold level has a split-off energy of 150 meV. That doesn't count as a value, since without the coupling another level lies only 254 meV beyond them, and may be among those pairs.", "Without the coupling, the conduction edge at Γ has three levels within 112 meV. With it, the second pair of levels there lies 47 meV higher than the first, and the third 199 meV higher. The closest fit to one threefold level has a split-off energy of 158 meV, with the reverse of the coupling's sign in p orbitals. That doesn't count as a value, since without the coupling another level lies only 246 meV beyond them, and may be among those pairs."]}, "run_times": {"this_property": ["r²SCAN+SOC single point with band energies (20 atoms, 24 k-points, with a search for the band edges over many further k-points): 25 s on 16 vCPUs (AMD EPYC)."]}}